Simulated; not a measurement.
{"material": "amorphous As₂₅Se₇₀S₅", "family": "selector and phase-change alloys", "design": {"base": "Se", "second": "As", "second_percent": 25, "third": "S", "third_percent": 5, "fourth": null, "fourth_percent": 0}, "nominal_atomic_percent": {"As": 25.0, "S": 5.0, "Se": 70.0}, "method": "One cell of this glass, which learned potentials quenched from the melt and DFT then relaxed. One cell's values scatter about the glass's. The melts were cooled under a load, which was chosen to bring six trial glasses near their measured densities. So fast a quench leaves more disorder than a real glass has, and the composition may really crystallise or unmix. VASP then calculated the cells in r²SCAN+rVV10 at one k-point, without spin. A cell counts as relaxed if no force is over 0.15 eV/Å. A learned potential proposes how the ions follow a strain or a field, and directions in which it slides are pinned. That can leave one cell's modulus a fifth too high. The moduli are Voigt's averages, an upper bound. Neighbours are counted within 0.4 Å of the sum of their covalent radii but not across four-membered rings, and their means are over the atoms. The mean bond length averages each kind of bond's median. The formation energy is from the elements' crystals and molecules, whose runs had their own cutoff and k-meshes, with no correction. The electrons' responses are plain r²SCAN's. The spectrum is of independent electrons on a finer mesh, with the empty bands raised by HSE06's shift. Tauc's line is fitted where α is 100,000 to 400,000 per cm. The index is at 1550 nm, from that spectrum alone. The index leaves out the defects' absorption, below the Tauc gap or under 0.25 eV in r²SCAN. A nearly gapless cell's index can be a fifth from the others'.", "check_against_measurements": {"summary": "Against measurements on chalcogenide films and glasses, this method's mean error, and its root-mean-square error in a change, were: density 3% low and 4% (32 cases, and 1 with no value); Young's modulus 14% low and 20% (32 cases); index 7% high and 11% (18 cases); dielectric constant κ 4% high and 24% (8 cases, and 2 with no value); Tauc gap 22% low and 29% (27 cases). Over amorphous materials of all sorts, they were 1% high and 2% for 50 bond lengths, and 1% high and 13% for 53 coordination numbers. Between like materials the Tauc gap did no better than predicting no change. There were too few cases to judge dielectric constant κ. No formation energy or thermal conductivity was compared.", "properties": {"density": {"bar": "met", "least_change_taken_as_resolved": "10%"}, "Young's modulus": {"bar": "missed, with an error in a change of 20%, against a bar of 13% and 44% for predicting no change", "least_change_taken_as_resolved": "22%"}, "refractive index": {"bar": "missed, with an error in a change of 11%, against a bar of 3.5% and 22% for predicting no change", "least_change_taken_as_resolved": "13%"}, "mean bond length": {"bar": "missed, with an error in a change of 2.7% among films, against a bar of 2% and 22% for predicting no change", "least_change_taken_as_resolved": "4%"}, "mean coordination number": {"bar": "missed, with an error in a change of 13% (15% among films), against a bar of 10% and 69% for predicting no change", "least_change_taken_as_resolved": "17%"}}, "failed": {"Tauc gap, between like materials": "an error in a change of 29%, against a bar of 9% and 24% for predicting no change"}}, "atoms_in_the_cell": {"As": 24, "S": 5, "Se": 68}, "density_g_per_cm3": 4.214, "youngs_modulus_gpa": 13.888, "mean_coordination": 2.247, "mean_bond_length_angstrom": 2.388, "formation_energy_ev_per_atom": 0.011, "static_dielectric_constant": 9.732, "refractive_index": 2.749, "tauc_gap_ev": 1.387, "bulk_modulus_gpa": 10.861, "shear_modulus_gpa": 5.396, "electronic_dielectric_constant": 7.241, "hse06_gap_between_levels_at_gamma_ev": 1.62, "failures": [], "structure_from_the_learned_potential": {"cubic_cell_side_angstrom": 14.192, "positions_angstrom": {"As": [[5.006, 14.145, 12.043], [10.767, 7.713, 12.614], [4.638, 6.123, 2.798], [12.88, 1.58, 2.507], [0.847, 9.569, 11.944], [5.534, 11.425, 5.612], [12.424, 4.93, 11.021], [13.702, 8.711, 4.363], [4.542, 11.041, 0.215], [7.531, 9.158, 14.089], [3.85, 12.4, 9.391], [9.545, 13.794, 11.551], [6.337, 6.728, 11.291], [6.116, 14.176, 2.749], [10.758, 8.33, 1.871], [2.638, 8.806, 2.24], [8.634, 1.496, 0.552], [6.445, 9.29, 8.724], [11.362, 1.252, 5.497], [2.909, 6.378, 8.881], [1.874, 10.106, 8.962], [5.794, 3.449, 11.395], [9.013, 4.294, 4.14], [6.388, 3.003, 5.896]], "S": [[7.974, 12.188, 11.685], [10.775, 4.467, 5.586], [5.328, 14.098, 9.786], [10.451, 3.925, 2.429], [4.412, 3.786, 2.897]], "Se": [[13.877, 9.71, 9.81], [7.315, 12.934, 6.321], [6.092, 9.216, 6.341], [11.318, 10.036, 12.211], [2.039, 1.208, 13.621], [3.904, 13.655, 1.901], [11.834, 8.258, 7.566], [12.044, 1.051, 13.487], [7.633, 6.987, 0.975], [2.161, 3.313, 0.384], [8.32, 1.533, 12.378], [1.16, 13.705, 4.226], [1.069, 7.002, 7.452], [0.058, 4.034, 13.626], [13.313, 10.59, 13.307], [5.41, 9.175, 13.038], [6.252, 1.674, 1.057], [4.81, 9.601, 2.685], [7.548, 12.682, 1.462], [12.354, 9.868, 5.99], [1.865, 13.858, 9.303], [11.097, 10.616, 2.617], [4.742, 1.186, 5.805], [3.037, 6.548, 4.505], [1.69, 4.667, 10.09], [8.995, 11.909, 4.958], [0.483, 7.239, 12.534], [3.106, 8.395, 10.24], [13.307, 5.307, 1.08], [2.253, 10.326, 0.379], [7.856, 11.028, 3.113], [4.283, 5.276, 11.705], [11.787, 13.142, 6.151], [7.323, 2.522, 8.075], [9.65, 7.619, 6.789], [10.947, 0.306, 3.32], [2.99, 2.713, 5.986], [10.826, 13.199, 13.49], [8.204, 2.027, 4.659], [10.954, 3.092, 10.499], [9.149, 3.891, 0.654], [3.067, 6.689, 1.068], [6.671, 6.873, 8.898], [13.763, 4.514, 9.055], [7.79, 4.833, 11.601], [9.733, 5.346, 7.306], [0.247, 14.006, 2.042], [13.503, 2.187, 4.749], [0.697, 12.693, 7.584], [12.14, 7.13, 3.421], [3.5, 12.307, 12.402], [3.172, 1.515, 11.578], [13.449, 10.499, 2.802], [8.58, 8.542, 11.972], [13.76, 7.636, 0.502], [2.479, 3.173, 3.732], [2.037, 9.045, 6.824], [3.783, 12.404, 6.929], [12.518, 1.499, 11.221], [7.783, 12.132, 9.426], [4.58, 6.026, 6.251], [10.956, 6.705, 10.38], [8.674, 7.696, 2.952], [5.404, 3.544, 9.022], [2.873, 12.271, 3.509], [8.745, 10.107, 8.735], [6.644, 6.145, 5.273], [12.64, 13.066, 8.312]]}}, "structure_relaxed_by_dft": {"cubic_cell_side_angstrom": 14.241, "positions_angstrom": {"As": [[4.633, 14.068, 12.189], [11.172, 8.043, 12.443], [5.19, 4.797, 2.893], [13.497, 1.605, 3.667], [0.721, 9.962, 11.936], [5.272, 11.515, 5.764], [12.625, 5.19, 10.796], [0.002, 9.17, 3.928], [4.454, 10.408, 0.755], [8.25, 9.363, 0.109], [3.575, 12.441, 9.577], [9.73, 13.902, 11.944], [5.996, 6.531, 11.564], [5.63, 0.426, 2.32], [11.173, 7.648, 2.107], [3.1, 7.512, 1.917], [8.409, 2.015, 0.519], [6.737, 9.263, 9.628], [11.359, 1.482, 6.281], [2.713, 6.009, 8.301], [2.082, 9.749, 8.96], [5.678, 3.159, 11.153], [8.908, 4.57, 3.992], [6.34, 3.003, 5.683]], "S": [[8.1, 12.315, 12.019], [10.752, 4.68, 5.323], [5.024, 14.199, 9.939], [10.249, 4.313, 2.197], [3.695, 2.997, 2.986]], "Se": [[14.061, 9.556, 9.75], [7.098, 13.028, 6.175], [5.488, 9.489, 7.461], [11.33, 10.373, 11.699], [1.008, 0.696, 13.163], [3.56, 14.083, 1.202], [12.318, 8.968, 7.069], [11.814, 1.517, 14.16], [7.821, 7.486, 1.592], [1.443, 2.382, 0.559], [8.379, 1.634, 12.373], [1.461, 13.026, 4.277], [0.854, 6.917, 7.109], [1.093, 4.344, 13.656], [13.166, 11.304, 12.809], [6.069, 9.558, 13.389], [5.975, 2.216, 0.721], [4.686, 9.097, 2.792], [7.233, 13.152, 1.26], [12.665, 10.428, 5.31], [1.505, 13.745, 9.337], [11.431, 10.054, 1.889], [4.806, 1.139, 5.847], [4.077, 6.14, 4.582], [1.345, 4.22, 9.258], [8.583, 11.882, 4.696], [14.156, 7.738, 12.406], [3.055, 7.802, 9.99], [13.179, 5.13, 0.067], [2.773, 8.877, 14.174], [7.211, 11.43, 2.853], [4.08, 4.967, 11.279], [11.258, 13.297, 6.589], [7.55, 2.755, 7.758], [10.114, 8.136, 6.634], [11.064, 1.349, 3.888], [3.155, 2.595, 6.529], [10.806, 13.588, 14.084], [8.144, 2.22, 4.281], [10.882, 3.558, 11.144], [8.769, 4.422, 0.537], [4.476, 5.839, 0.849], [6.976, 6.91, 9.341], [13.365, 4.527, 8.564], [7.451, 4.654, 11.948], [10.014, 5.834, 7.059], [13.609, 13.462, 3.287], [13.746, 1.837, 6.056], [0.407, 12.449, 7.609], [13.001, 7.142, 3.66], [3.471, 11.994, 12.102], [2.68, 1.264, 11.651], [13.757, 10.247, 1.808], [8.699, 8.086, 12.358], [13.9, 7.316, 0.567], [2.089, 3.242, 4.406], [1.91, 8.967, 6.68], [3.54, 12.608, 6.732], [12.481, 1.977, 11.952], [7.852, 12.267, 9.822], [6.007, 6.223, 5.954], [11.093, 6.99, 10.249], [9.148, 8.081, 3.432], [5.667, 3.763, 8.835], [2.89, 12.274, 2.547], [8.843, 10.259, 9.035], [6.854, 8.38, 5.849], [12.478, 12.899, 8.524]]}}, "run_times": ["melt and quench on a learned NEP in LAMMPS, and an anneal on PET-MAD-S 1.6, 6 runs (97 to 103 atoms): 1,001 to 1,097 s each on 4 vCPUs (AMD EPYC).", "r²SCAN+rVV10 relaxation in VASP, 6 runs (97 to 103 atoms): 524 to 3,415 s each on 16 vCPUs (AMD EPYC, Intel Xeon).", "r²SCAN response to a field in VASP, 3 runs (97 to 103 atoms): 1,713 to 5,570 s each on 16 vCPUs (AMD EPYC, Intel Xeon).", "r²SCAN+rVV10 force constants in VASP, 3 runs (97 to 103 atoms): 441 to 1,186 s each on 16 vCPUs (AMD EPYC).", "r²SCAN+rVV10 elastic constants in VASP, 6 runs (97 to 103 atoms): 703 to 2,209 s each on 16 vCPUs (AMD EPYC, Intel Xeon).", "HSE06 levels in VASP, 4 runs (97 to 103 atoms): 196 to 331 s each on 16 vCPUs (AMD EPYC, Intel Xeon).", "r²SCAN optical spectrum in VASP, 4 runs (97 to 103 atoms): 362 to 1,007 s each on 16 vCPUs (AMD EPYC, Intel Xeon).", "r²SCAN response to a field in VASP, with no result: 171 s on 16 vCPUs (AMD EPYC)."]}